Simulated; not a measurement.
{"formula": "AgAuAl", "space_group": "Cmcm", "property": "Bader charges", "method": {"name": "r²SCAN, with Bader's analysis of the density", "program": "our DFT code", "known_error": "In our tests on over 100 crystals, our DFT code's and VASP's mean charges of an element differed by 0.01 e in the median, and by about 0.3 e at most, in perchlorates, where our DFT code's match a calculation with all the electrons."}, "notes": ["A Bader charge is not an oxidation state: in a salt it's usually smaller, and in an alloy it also counts how the atoms share the space.", "Our own script averages the atoms' charges, and gives any maximum of the density on a bond between two like atoms of a non-metal or metalloid to those atoms.", "Electrons between the atoms, as in an electride, count as an atom's unless the density has a maximum there.", "The values leave out spin–orbit coupling."], "structure": {"cell": {"a": 4.199, "b": 11.105, "c": 4.283}, "sites": [["Ag", "4c", 0, 0.081, 0.25], ["Au", "4c", 0, 0.3878, 0.25], ["Al", "4c", 0, 0.7494, 0.25]], "relaxed_in": "r²SCAN", "starting_structure": "a calculated one from the Alexandria database"}, "values": {"mean_charges_e": {"Ag": -0.13, "Au": -1.67, "Al": 1.81}, "mean_basin_volumes_Å3": {"Ag": 17.4, "Au": 25.4, "Al": 7.1}}, "ground_state": {"method": "r²SCAN", "program": "our DFT code", "energy_above_hull_meV_per_atom": 57, "magnetic_order": "none"}, "run_times": {"this_property": ["Our DFT code, r²SCAN single point with Bader charges (6 atoms, 900 k-points): 21 s on 4 vCPUs (AMD EPYC)."]}}